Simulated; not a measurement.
{"formula": "Cs3Y2I9", "space_group": "P6_3/mmc", "property": "spin–orbit splittings at the band edges", "method": {"name": "r²SCAN with spin–orbit coupling", "program": "dft", "known_error": "In our tests on 11 semiconductors with no atom heavier than tellurium, r²SCAN's split-off energies were typically 5% under the measured ones (in Carrier and Wei, arXiv:cond-mat/0403409), while its gaps are usually too narrow, and its spin splittings have had only one test against measurement (Sakano et al., arXiv:1205.3005)."}, "notes": ["The bands, and so the gap, were made self-consistent with spin–orbit coupling, with no atom moved.", "The crystal has an inversion, which with time reversal keeps every level twofold, so no band's spins are split.", "The remaining notes are on the crystal's structure and ground state.", "The gap of a halide in r²SCAN+rVV10 is typically 25 to 35% too narrow, by our tests.", "With spin–orbit coupling a gap in r²SCAN+rVV10 is usually too narrow, so it needn't be nearer the real one than the gap without."], "caution": "Some of these results are doubtful; see the notes after them.", "values": {"r²SCAN_gap_without_the_coupling_eV": 2.91, "r²SCAN_gap_with_the_coupling_eV": 2.72, "valence_top_at": "Γ", "conduction_bottom_at": "Γ", "valence_spin_splitting_meV": 0, "valence_spin_splitting_coefficient_α_eV_Å": 0, "conduction_spin_splitting_meV": 0, "conduction_spin_splitting_coefficient_α_eV_Å": 0}, "structure": {"cell": {"a": 8.358, "c": 21.084}, "sites": [["Cs", "2b", 0, 0, 0.25], ["Cs", "4f", "1/3", "2/3", 0.0711], ["Y", "4f", "1/3", "2/3", 0.6549], ["I", "6h", 0.5006, 0.0012, 0.25], ["I", "12k", 0.1614, 0.3228, 0.5831]], "relaxed_in": "r²SCAN+rVV10", "starting_structure": "a measured one from the Crystallography Open Database"}, "ground_state": {"method": "r²SCAN+rVV10", "program": "dft", "energy_above_hull_meV_per_atom": 1, "magnetic_order": "none"}, "notes_on_the_results": {"notes": ["Without the coupling, the valence edge at Γ has three levels within 62 meV. With it, the second pair of levels there lies 39 meV lower than the first, and the third 115 meV lower. The closest fit to one threefold level has a split-off energy of 84 meV. That doesn't count as a value, since without the coupling another level lies only 46 meV beyond them, and may be among those pairs.", "Without the coupling, the conduction edge isn't a threefold level that lies clear of the other bands, so it gets no split-off energy.", "The remaining notes are on the crystal's structure and ground state.", "The ground state's band edges weren't searched for again with spin–orbit coupling, so its gap with that may be too wide."]}, "run_times": {"this_property": ["r²SCAN single point (28 atoms, 18 k-points): 32 s on 4 vCPUs (AMD EPYC).", "r²SCAN single point (28 atoms, 50 k-points): 15 s on 16 vCPUs (AMD EPYC).", "r²SCAN single point with band energies (28 atoms, 18 k-points, bands at 20 k-points): 25 s on 16 vCPUs (AMD EPYC).", "r²SCAN single point with band energies (28 atoms, 18 k-points, bands at 3 k-points): 37 s on 4 vCPUs (AMD EPYC).", "r²SCAN+SOC single point with band energies (28 atoms, 18 k-points, with a search for the band edges over many further k-points): 46 s on 16 vCPUs (AMD EPYC).", "Together these used 28 vCPU-minutes."]}}